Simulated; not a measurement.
{"formula": "V3Si", "space_group": "Pm-3n", "property": "orbital make-up of the electronic states", "method": {"name": "r²SCAN, with Löwdin's projections of the states", "program": "our DFT code", "known_error": "In our tests on 61 crystals, our DFT code and VASP agreed within 0.05 eV on a centre and 1 point on a share nine times in ten, but another choice of orbitals often changes a share by 10 to 60% of itself, and typically moves a centre by 0.1 eV, or by 0.3 for an early metal's d and 0.7 for a metal's p."}, "notes": ["Our DFT code projects the states on free atoms' orbitals, made orthogonal by Löwdin's method, and our own script averages over energy, so counts and shares are approximate.", "A shell's centre is the mean energy of the middle 80% of its filled states, over all its element's atoms, and its marks are the means around their 10% and 90% points. Its count includes its share of the bonds, so a formally empty shell has one too.", "Energies are from the Fermi level, and states are counted down to −17 eV. A shell may have gaps between its marks, so its centre is a mean and needn't be a level. Weight in a distant band can pull a mark far out, and the centre too.", "Densities of states are of both spins, and are converged to about 5%, except beside narrow peaks and in dips. Those at the Fermi level are averaged over about 0.1 eV, so beside a steep edge they take in its tail.", "The rest of the states lies in shells that aren't named, such as most elements' outer s, or in no orbital, as between the atoms. Most metals' empty p shells aren't projected on, so their neighbours' counts and shares take in part of that weight."], "caution": "The crystal's structure or ground state is in some doubt; see the notes after the results.", "structure": {"cell": {"a": 4.677}, "sites": [["V", "6c", 0.25, 0, 0.5], ["Si", "2a", 0, 0, 0]], "relaxed_in": "r²SCAN", "starting_structure": "a measured one from the Crystallography Open Database"}, "values": {"filled_shells": {"V 3d": {"electrons_per_atom": 4.0, "centre_eV": -1.54, "lower_mark_eV": -3.9, "upper_mark_eV": -0.2}, "Si 3p": {"electrons_per_atom": 3.2, "centre_eV": -3.52, "lower_mark_eV": -5.1, "upper_mark_eV": -1.4}}, "states_at_the_fermi_level_per_eV_per_atom": 1.21, "mean_states_per_eV_per_atom_in_ranges_from_the_fermi_level": {"−1.5 to 0 eV": 1.16, "−0.3 to 0 eV": 1.58, "0 to 0.3 eV": 0.9, "0 to 1.5 eV": 0.6}, "shares_at_the_fermi_level_percent": {"V 3d": 88, "Si 3p": 4, "the rest": 8}, "states_at_the_fermi_level_per_eV_per_atom_of_its_element": {"V 3d": 1.41, "Si 3p": 0.19}}, "ground_state": {"method": "r²SCAN", "program": "our DFT code", "energy_above_hull_meV_per_atom": 0, "magnetic_order": "ferromagnetic", "kind_of_order_is_decided_in_this_method": false}, "notes_on_the_results": {"notes": ["Within 1.5 eV of the Fermi level the density of states, per eV and atom and averaged over about 0.1 eV, is highest (1.62) at −0.15 eV. It stays above half of that from −0.93 to +0.23 eV. Within 1.5 eV of the Fermi level it is lowest (0.34) at +0.45 eV.", "The remaining notes are on the crystal's structure and ground state.", "The magnetic order is undecided, since the lowest states are too close to rank with confidence. DFT often gives a metal weak moments that the real one lacks, so this one's may not be real."]}, "run_times": {"this_property": ["Our DFT code, r²SCAN single point with density of states (8 atoms, 8×8×8 k-mesh, 14×14×14 k-mesh for the density of states, spin-polarised): 8 s on 16 vCPUs (AMD EPYC)."]}}